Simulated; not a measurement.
{"formula": "NaPt2Se3", "space_group": "P6_3mc", "property": "orbital make-up of the electronic states", "method": {"name": "r²SCAN, with Löwdin's projections of the states", "program": "our DFT code", "known_error": "In our tests on 61 crystals, our DFT code and VASP agreed within 0.05 eV on a centre and 1 point on a share nine times in ten, but another choice of orbitals often changes a share by 10 to 60% of itself, and typically moves a centre by 0.1 eV, or by 0.3 for an early metal's d and 0.7 for a metal's p."}, "notes": ["Our DFT code projects the states on free atoms' orbitals, made orthogonal by Löwdin's method, and our own script averages over energy, so counts and shares are approximate.", "A shell's centre is the mean energy of the middle 80% of its filled states, over all its element's atoms, and its marks are the means around their 10% and 90% points. Its count includes its share of the bonds, so a formally empty shell has one too.", "Energies are from the valence-band top, and states are counted down to −12 eV, or −17 for Se 4p. A shell may have gaps between its marks, so its centre is a mean and needn't be a level. Weight in a distant band can pull a mark far out, and the centre too.", "The shares of the highest filled and the lowest empty state are means over any states that are degenerate with them. Those within 0.3 eV can differ, since a flatter band nearby can outweigh that state.", "The rest of the states lies in shells that aren't named, such as most elements' outer s, or in no orbital, as between the atoms. Most metals' empty p shells aren't projected on, so their neighbours' counts and shares take in part of that weight.", "These states are calculated without spin–orbit coupling, which would split Pt 5d and Se 4p.", "The remaining notes are on the crystal's structure and ground state.", "The gap in r²SCAN is typically 20 to 30% too narrow, by our tests.", "With spin–orbit coupling a gap in r²SCAN is usually too narrow, so it needn't be nearer the real one than the gap without."], "caution": "The crystal's structure or ground state is in some doubt; see the notes after the results.", "structure": {"cell": {"a": 7.418, "c": 11.555}, "sites": [["Na", "2a", 0, 0, 0], ["Na", "2b", "1/3", "2/3", 0.1216], ["Pt", "2b", "1/3", "2/3", 0.8066], ["Pt", "6c", 0.1659, 0.8341, 0.314], ["Se", "6c", 0.16, 0.84, 0.7034], ["Se", "6c", 0.4988, 0.5012, 0.4194]], "relaxed_in": "r²SCAN", "starting_structure": "a calculated one from the Materials Project"}, "values": {"filled_shells": {"Pt 5d": {"electrons_per_atom": 8.7, "centre_eV": -2.64, "lower_mark_eV": -5.1, "upper_mark_eV": -0.7}, "Se 4p": {"electrons_per_atom": 4.4, "centre_eV": -3.04, "lower_mark_eV": -5.5, "upper_mark_eV": -0.4}}, "shares_within_0.3_eV_of_the_valence_band_top_percent": {"Se 4p": 65, "Pt 5d": 32, "the rest": 4}, "shares_within_0.3_eV_of_the_conduction_band_bottom_percent": {"Se 4p": 52, "Pt 5d": 34, "the rest": 14}, "shares_of_the_highest_filled_state_percent": {"Se 4p": 62, "Pt 5d": 35, "the rest": 3}, "shares_of_the_lowest_empty_state_percent": {"Se 4p": 44, "Pt 5d": 38, "the rest": 17}}, "ground_state": {"method": "r²SCAN", "program": "our DFT code", "energy_above_hull_meV_per_atom": 0, "magnetic_order": "none"}, "notes_on_the_results": {"notes": ["The remaining notes are on the crystal's structure and ground state.", "The ground state's band edges weren't searched for again with spin–orbit coupling, so its gap with that may be too wide."]}, "run_times": {"this_property": ["Our DFT code, r²SCAN single point with density of states (24 atoms, 48 k-points, 405-point k-mesh for the density of states): 65 s on 16 vCPUs (AMD EPYC)."]}}